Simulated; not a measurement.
{"formula": "SiS2", "space_group": "I-42d", "property": "point defect", "of": {"defect": "B on Si's site"}, "method": {"name": "r²SCAN supercell at one k-point, searched from several starting structures in PBEsol, corrected for its size, and set against HSE06's band edges", "program": "VASP 6.6.1, with our DFT code for the band edges and the permittivity, and pydefect 0.10.1 for the correction", "known_error": "Twenty-four acceptors' levels were 0.26 eV from measured ones on average, and mostly too deep; formation energies were 0.5 eV off for Schottky and Frenkel pairs, nearly all in halides, and a like calculation of neutral oxygen vacancies was 0.8 eV off."}, "notes": ["Charges from +3 to −1 were calculated, in a supercell of 48 atoms whose images lie 11.1 Å apart. There, at one mean-value k-point, away from Γ, VASP relaxed 16 defect structures with PBEsol, and then, with r²SCAN, the best at each charge that the defect held. A relaxation stops, often at its first step in the second functional, once it is predicted to gain under 4 meV more in the first or 8 meV in the second, and that gain is counted. One that runs out of steps may have up to 50 meV left. The size correction (after Kumagai and Oba) uses a static permittivity of 6.7 to 7.7 by axis.", "The remaining notes are on the crystal's structure and ground state.", "The measured crystal that matches it was made under high pressure, and may be only metastable at normal pressure.", "A real form can lie above another if it is made at high pressure or temperature. DFT can also misrank two forms, as r²SCAN puts rutile above anatase, and hcp Co above bcc.", "The gap in r²SCAN is typically 20 to 30% too narrow, by our tests."], "caution": "Some of these results are doubtful; see the notes after them.", "values": {"host_band_gap_eV": 4.2, "stable_charges": [1, 0, -1], "further_charges_may_be_stable": true, "transition_levels": [{"charges": "+1/0", "above_valence_band_eV": 0.94, "below_conduction_band_eV": 3.26}, {"charges": "0/-1", "above_valence_band_eV": 1.02, "below_conduction_band_eV": 3.18}], "formation_energy_with_fermi_level_at_valence_band_top_eV": {"+1": 0.65, "0": 1.6, "-1": 2.62}, "formation_energy_with_fermi_level_in_mid_gap_eV": 0.52, "growth_for_these_energies": {"favours_the_defect": "most", "chemical_potentials_from_elements_at_0_K_eV": {"B": -0.87, "Si": -1.71}, "in_equilibrium_with": ["solid BS₂"]}, "unpaired_electrons": {"+1": 0, "0": 1, "-1": 0}, "capture_of_a_carrier": {"charge_before": 0, "captures": "electron", "zero_phonon_line_eV": 3.18, "relaxation_energy_eV": 0.62, "mean_phonon_energy_meV": 48, "huang_rhys_factor": 13.0, "classical_barrier_to_nonradiative_capture_eV": 2.66, "emission_peak_if_radiative_eV": 2.56, "emission_width_at_300_K_eV": 0.47}}, "structure": {"cell": {"a": 5.553, "c": 8.7}, "sites": [["Si", "4a", 0, 0, 0], ["S", "8d", 0.2177, 0.25, 0.125]], "relaxed_in": "r²SCAN", "starting_structure": "a measured one from the Crystallography Open Database"}, "ground_state": {"method": "r²SCAN", "program": "our DFT code", "energy_above_hull_meV_per_atom": 22, "magnetic_order": "none"}, "notes_on_the_results": {"notes": ["Aligned by the mean electrostatic potential, HSE06's valence-band top lies 0.46 eV below r²SCAN's, and its conduction-band bottom 0.19 eV above r²SCAN's, whose gap is 3.55 eV with the supercell's settings. Unless it is said below, a deep level stays put while those edges move, so its depth changes by that edge's shift.", "At a charge of −1, it has 4 S at 1.93 Å, where Si had 4 S at 2.14 Å. At a charge of 0, with one unpaired electron and 82% of the atoms' spin on two S, it has 4 S at 1.90 to 1.95 Å, where Si had 4 S at 2.14 Å. At a charge of +1, it has 3 S at 1.80 to 1.85 Å, where Si had 4 S at 2.14 Å (of which 1 S is now 3.45 Å away), and lies 0.6 Å off the site, and 2 S atoms have moved 0.7 Å off their sites. At a charge of +2, with one unpaired electron and 70% of the atoms' spin on two S, it has 3 S at 1.77 to 1.88 Å, where Si had 4 S at 2.14 Å (of which 1 S is now 2.87 Å away), and lies 0.6 Å off the site, and one S atom has moved 1.6 Å off its site.", "At a charge of +3 it or the atoms near it can rearrange, but the best such structure that was found misses being stable by 0.72 eV where it comes nearest: it has 3 S at 1.73 to 1.88 Å, where Si had 4 S at 2.14 Å (of which 1 S is now 3.01 Å away), and lies 0.9 Å off the site, and one S atom has moved 1.7 Å towards the defect's site.", "At a charge of 0 the defect can capture an electron from the conduction-band bottom, which frees 3.18 eV. The atoms then move, by 2.1 amu^½ Å in mass-weighted distance, and give 0.62 eV to phonons, so the emission peaks at 2.56 eV. Of that relaxation, 0.12 eV is the correction for the cell's size, mostly for the ions' polarisation beyond it. The motion and its forces are only those within the cell. By the forces that set off that motion, the phonons' mean energy is 48 meV, and so the Huang–Rhys factor is 13. That makes the band 0.40 eV wide at half its height in the cold, and 0.47 eV at 300 K. The two states' parabolas cross 2.7 eV up, which is the classical barrier to capture without light. Any error in HSE06's gap passes into these energies. Stiff modes rule the phonons' mean energy, so the Huang–Rhys factor is a lower bound. In our tests in GaN, this method's emission peaks were 0.15 to 0.9 eV too low.", "At a charge of +2 the last hole lies on the host, is repelled by the defect, and is bound by less than the valence-band top moves from r²SCAN to HSE06, so that charge isn't counted. Whether a charge more positive than +1 is stable isn't known, since that turns on an energy that this method can't give.", "These numbers aren't settled, and are only for information. With the Fermi level at the valence-band top, the formation energy came out at 1.26 eV at a charge of +3 and 0.54 eV at +2. Counted from the valence-band top, the runs put the level (+2/+1) at 0.12 eV.", "With the Fermi level less than 1.58 eV below the conduction-band bottom its energy is below zero, so it would form until it had pushed the Fermi level back.", "The charge 0 is stable by only 0.04 eV, which is within this method's error, so it may not be stable at all. This B has no valence electron left to give once the defect's charge is −1, so at +1 the further holes are on the host's atoms, some of which may have formed a new bond. Only the nearest neighbours are listed, so longer bonds may be left out. HSE06 often makes so wide a gap too narrow, by a few tenths of an eV or, in the widest, by over 2 eV, so levels may lie further from one edge or both than is given, and one just inside the true gap may be missed. The edges' error also passes into the formation energies of charged states, and of those with a shallow or localised carrier.", "The remaining notes are on the crystal's structure and ground state.", "The crystal lies 22 meV per atom above another structure of this formula, one built by analogy with a form of GeS₂, in space group P2_1/c, whose strongest bonds, judged by their lengths, form layers."]}, "run_times": {"this_property": ["Our DFT code, r²SCAN single point (6 atoms, 75 k-points): 5 s on 4 vCPUs (AMD EPYC).", "Our DFT code, HSE06 single point with band energies (6 atoms, 75 k-points, bands at 2 k-points): 17 s on 16 vCPUs (AMD EPYC).", "Our DFT code, r²SCAN single point with band energies (6 atoms, 128 k-points, bands at 4 k-points): 5 s on 4 vCPUs (AMD EPYC).", "Our DFT code, r²SCAN DFPT Γ-point phonons, permittivity and Born charges with their ground state (6 atoms, 75 k-points, further k-points of its own for the field's response): 19 s on 4 vCPUs (AMD EPYC).", "pydefect, finite-size charge corrections, 19 runs: 2 to 4 s each on 4 vCPUs, summing to 40 s.", "Its runs, timed or not, include those on the perfect crystal, and any on an element, but not those behind its hull of competing phases."]}}